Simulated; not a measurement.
{"material": "amorphous Ti₂Y₂O₇ on Ge₇Sn", "family": "amorphous insulators on silicon, germanium and other cubic channels", "design": {"channel": "Ge7Sn", "host": "Y", "guest": "Ti", "share": 0.5, "nitrogen": 0}, "what": "one periodic stack of amorphous Ti₂Y₂O₇ and Ge₇Sn(001), with two interfaces", "formula": "Sn12Ti24Y24Ge76O100", "method": "A stack is periodic, with two abrupt interfaces on Ge₇Sn(001), and has no native oxide, interlayer, hydrogen or fixed charge. The insulator has just enough extra anions to take the electrons of the faces' cut bonds. The channel is an unstrained, ordered cell of eight atoms, and not a random alloy. The insulator was melted and quenched between the faces by the learned potential PET-MAD, with every mass set to 25 u, under restraints that keep the channel whole, its back bonds free of anions, the anions apart and the film unpolarised. Then r²SCAN relaxed it for up to about eight steps at one k-point, with the channel's inner planes held, and lined up the two sides by the potentials at their atoms. The insulator's edges are medians over 6 cells of the glass alone, which PET-MAD quenched and r²SCAN relaxed. They are from PBE0 with 1/ε∞ of exact exchange, in one snapshot of PET-MAD's zero-point and 300 K vibrations. The channel's edges are HSE06's at r²SCAN's lattice, with the valence edge raised as spin–orbit coupling raises r²SCAN's. The code is our DFT code, but for the channel's lattice and spin–orbit shift and the glass's ε∞, which are VASP's.", "check_against_measurements": {"summary": "This method failed its check, against internal photoemission from one group on 12 channels and photoemission from seven groups on silicon. Between channels, a change in the insulator's conduction edge over the channel's valence edge was 0.68 eV off (root mean square), where 0.5 was allowed and predicting no change gives 0.70. A change of insulator was 0.69 eV off for electrons, against 0.64, and 0.87 for holes, against 0.92. Without silica, both were about twice as far off as predicting no change. Against internal photoemission, the conduction edges of insulators other than silica lay 0.5 eV too low on silicon, on average, and 0.5 eV too high on germanium. Barriers for holes were 0.7 eV too high on average, and Al₂O₃'s and HfO₂'s on silicon 0.9 to 2.3 eV too high. Nine of the alloy channels weren't compared, SiGe among them. The channel's gap, which the barrier for electrons subtracts, is unchecked, as are the density, the permittivity and the bonds.", "properties": {}}, "caveats": ["The potential feels no long-range field, and it sets where the ions near the interface end up, and so the interface's dipole. Melting eight pairs again in r²SCAN moved their mean barriers by up to 0.7 eV, and the standard errors leave that out.", "A stack has a gap if r²SCAN gives it over 0.3 eV at its one k-point. The others are averaged in, and the mean is unsound if they are the majority.", "By our own rule, a cell is partly crystallised if its cations' strongest Bragg peak is over half a perfect crystal's. Glassy ones have 0.15 to 0.4 of it, and some lie between.", "The hybrid's gaps of these glasses can miss those of real films by about 2 eV either way. Silica's is 9.9 eV against a measured 8.9 (Afanas'ev and Stesmans, 2000)."], "caution": "Some of these results are doubtful; see the notes after them.", "this_stack": {"electron_barrier_ev": 2.087, "hole_barrier_ev": 3.115, "r2scan_gap_at_one_k_point_ev": 0.694}, "mean_of_all_stacks": {"electron_barrier_ev": 2.305, "hole_barrier_ev": 2.897, "percent_with_a_gap": 90.0}, "partly_crystallised": false, "strongest_bragg_peak_of_the_cations": 0.161, "mean_atom_of_the_channel_faces": {"bonds_to_insulator_anions": 2.188, "bonds_to_insulator_cations": 0.062, "bonds_along_the_face": 0.0, "share_with_under_four_bonds": 0.0}, "largest_force_left_ev_angstrom": 0.254, "quench_ps": 14.1, "structure_from_learned_potential": {"lattice_angstrom": [[11.592, 0.0, 0.0], [0.0, 11.592, 0.0], [0.0, 0.0, 32.302]], "sites_fractional": [["Ge", 0.0212, 0.0046, 0.4502], ["Ge", 0.22, 0.2298, 0.4476], ["Ge", 0.0355, 0.5187, 0.4561], ["Ge", 0.2263, 0.7427, 0.4525], ["Ge", 0.5249, 0.0106, 0.4496], ["Ge", 0.7118, 0.2384, 0.454], ["Ge", 0.5299, 0.5213, 0.4592], ["Ge", 0.7272, 0.7384, 0.449], ["Ge", 0.1228, 0.3783, 0.4057], ["Sn", 0.3748, 0.1213, 0.4048], ["Ge", 0.1255, 0.8732, 0.4032], ["Sn", 0.3789, 0.6232, 0.4102], ["Ge", 0.6185, 0.3813, 0.4076], ["Sn", 0.8723, 0.1318, 0.41], ["Ge", 0.6226, 0.8723, 0.4029], ["Sn", 0.882, 0.6205, 0.4084], ["Ge", 0.0007, 0.2558, 0.3604], ["Ge", 0.2469, 0.9938, 0.3583], ["Ge", 0.0012, 0.7525, 0.3593], ["Ge", 0.25, 0.4969, 0.3608], ["Ge", 0.5028, 0.2571, 0.36], ["Ge", 0.7496, 0.9982, 0.3606], ["Ge", 0.4988, 0.7514, 0.3594], ["Ge", 0.7474, 0.4951, 0.3611], ["Ge", 0.125, 0.125, 0.3155], ["Ge", 0.375, 0.375, 0.3155], ["Ge", 0.125, 0.625, 0.3155], ["Ge", 0.375, 0.875, 0.3155], ["Ge", 0.625, 0.125, 0.3155], ["Ge", 0.875, 0.375, 0.3155], ["Ge", 0.625, 0.625, 0.3155], ["Ge", 0.875, 0.875, 0.3155], ["Ge", 0.0041, 0.9959, 0.2721], ["Ge", 0.2459, 0.2541, 0.2721], ["Ge", 0.0041, 0.4959, 0.2721], ["Ge", 0.2459, 0.7541, 0.2721], ["Ge", 0.5041, 0.9959, 0.2721], ["Ge", 0.7459, 0.2541, 0.2721], ["Ge", 0.5041, 0.4959, 0.2721], ["Ge", 0.7459, 0.7541, 0.2721], ["Ge", 0.125, 0.375, 0.2258], ["Sn", 0.375, 0.125, 0.2258], ["Ge", 0.125, 0.875, 0.2258], ["Sn", 0.375, 0.625, 0.2258], ["Ge", 0.625, 0.375, 0.2258], ["Sn", 0.875, 0.125, 0.2258], ["Ge", 0.625, 0.875, 0.2258], ["Sn", 0.875, 0.625, 0.2258], ["Ge", 0.0041, 0.2541, 0.1794], ["Ge", 0.2459, 0.9959, 0.1794], ["Ge", 0.0041, 0.7541, 0.1794], ["Ge", 0.2459, 0.4959, 0.1794], ["Ge", 0.5041, 0.2541, 0.1794], ["Ge", 0.7459, 0.9959, 0.1794], ["Ge", 0.5041, 0.7541, 0.1794], ["Ge", 0.7459, 0.4959, 0.1794], ["Ge", 0.125, 0.125, 0.1361], ["Ge", 0.375, 0.375, 0.1361], ["Ge", 0.125, 0.625, 0.1361], ["Ge", 0.375, 0.875, 0.1361], ["Ge", 0.625, 0.125, 0.1361], ["Ge", 0.875, 0.375, 0.1361], ["Ge", 0.625, 0.625, 0.1361], ["Ge", 0.875, 0.875, 0.1361], ["Ge", 0.9966, 0.001, 0.0905], ["Ge", 0.2491, 0.2496, 0.09], ["Ge", 0.9993, 0.4964, 0.0924], ["Ge", 0.2517, 0.7535, 0.0937], ["Ge", 0.5033, 0.9957, 0.0917], ["Ge", 0.747, 0.251, 0.0896], ["Ge", 0.5131, 0.4861, 0.0903], ["Ge", 0.7446, 0.7583, 0.0914], ["Ge", 0.1232, 0.3797, 0.0468], ["Sn", 0.3734, 0.1142, 0.0411], ["Ge", 0.1276, 0.8747, 0.0503], ["Sn", 0.3948, 0.6354, 0.0484], ["Ge", 0.6457, 0.3832, 0.0389], ["Sn", 0.8952, 0.1482, 0.0376], ["Ge", 0.6352, 0.8871, 0.0443], ["Sn", 0.8678, 0.6244, 0.0447], ["Ge", 0.9986, 0.3249, 0.982], ["Ge", 0.2137, 0.0024, 0.9977], ["Ge", 0.032, 0.7347, 0.0044], ["Ge", 0.2371, 0.5258, 0.0086], ["Ge", 0.5248, 0.2309, 0.9955], ["Ge", 0.7351, 0.0254, 0.9938], ["Ge", 0.5062, 0.7773, 0.998], ["Ge", 0.773, 0.5377, 0.9761], ["O", 0.1809, 0.442, 0.665], ["Ti", 0.8218, 0.7003, 0.7046], ["Ti", 0.1666, 0.9342, 0.7883], ["O", 0.1021, 0.0999, 0.9804], ["Ti", 0.8931, 0.8315, 0.5313], ["Y", 0.8346, 0.8006, 0.9081], ["Ti", 0.5211, 0.5792, 0.7669], ["O", 0.1029, 0.023, 0.5903], ["O", 0.6846, 0.62, 0.7221], ["O", 0.3289, 0.0991, 0.5824], ["O", 0.099, 0.8944, 0.8375], ["O", 0.5461, 0.1857, 0.8855], ["Y", 0.9906, 0.8778, 0.6211], ["O", 0.2499, 0.0598, 0.6593], ["O", 0.7667, 0.6456, 0.6461], ["O", 0.0032, 0.4717, 0.5052], ["Ti", 0.6849, 0.3869, 0.6382], ["Ti", 0.8044, 0.5827, 0.5965], ["Y", 0.5341, 0.3893, 0.8393], ["O", 0.1326, 0.6025, 0.8148], ["O", 0.9406, 0.2197, 0.9459], ["Y", 0.1873, 0.2147, 0.841], ["Ti", 0.6718, 0.1296, 0.7602], ["Y", 0.3726, 0.4594, 0.6706], ["O", 0.818, 0.6789, 0.55], ["O", 0.2158, 0.1416, 0.9062], ["Ti", 0.29, 0.7275, 0.6073], ["Ti", 0.6666, 0.0808, 0.9063], ["Ti", 0.0399, 0.4781, 0.8166], ["Y", 0.8398, 0.208, 0.6875], ["O", 0.1895, 0.2262, 0.7189], ["O", 0.8256, 0.6207, 0.9317], ["O", 0.3087, 0.7867, 0.8914], ["O", 0.5159, 0.9509, 0.8017], ["O", 0.6279, 0.1138, 0.4645], ["O", 0.582, 0.3434, 0.5794], ["Ti", 0.9772, 0.1639, 0.6032], ["O", 0.6973, 0.4349, 0.8758], ["O", 0.6183, 0.8494, 0.5693], ["O", 0.7784, 0.4243, 0.5927], ["O", 0.9923, 0.2672, 0.647], ["O", 0.1236, 0.6139, 0.9829], ["Ti", 0.0624, 0.232, 0.749], ["Y", 0.123, 0.8413, 0.9019], ["O", 0.2286, 0.9247, 0.9499], ["O", 0.1255, 0.6412, 0.4754], ["O", 0.3514, 0.8622, 0.5824], ["O", 0.6346, 0.1274, 0.5676], ["O", 0.3986, 0.6405, 0.6331], ["Y", 0.9937, 0.4593, 0.6683], ["O", 0.6266, 0.6082, 0.5799], ["O", 0.9641, 0.5609, 0.6071], ["O", 0.6427, 0.6251, 0.4735], ["Y", 0.9275, 0.0424, 0.8402], ["Y", 0.6975, 0.9866, 0.6075], ["Ti", 0.4152, 0.8627, 0.77], ["O", 0.0144, 0.1974, 0.8704], ["O", 0.1251, 0.1093, 0.4715], ["O", 0.5757, 0.1956, 0.805], ["O", 0.9672, 0.3457, 0.7283], ["O", 0.5578, 0.4743, 0.649], ["O", 0.6334, 0.5326, 0.9545], ["O", 0.7756, 0.0308, 0.7887], ["O", 0.1091, 0.2463, 0.5813], ["Y", 0.6789, 0.8385, 0.8164], ["Ti", 0.3858, 0.8714, 0.9322], ["Ti", 0.06, 0.122, 0.9243], ["O", 0.996, 0.9902, 0.9053], ["Y", 0.976, 0.7391, 0.8088], ["O", 0.9686, 0.9216, 0.4913], ["O", 0.3224, 0.4662, 0.9678], ["O", 0.4213, 0.2404, 0.9535], ["O", 0.4757, 0.9585, 0.4977], ["Ti", 0.7118, 0.2604, 0.5587], ["O", 0.411, 0.5146, 0.8011], ["O", 0.354, 0.3679, 0.6038], ["O", 0.467, 0.8637, 0.7152], ["O", 0.9066, 0.8232, 0.6795], ["O", 0.4294, 0.0127, 0.9129], ["O", 0.7415, 0.2594, 0.7461], ["O", 0.9673, 0.117, 0.7287], ["Y", 0.2009, 0.1553, 0.5374], ["O", 0.289, 0.7963, 0.796], ["O", 0.9845, 0.4457, 0.8691], ["O", 0.8984, 0.0537, 0.6372], ["O", 0.1819, 0.8276, 0.631], ["O", 0.3897, 0.2648, 0.6732], ["O", 0.6577, 0.8511, 0.6651], ["O", 0.1104, 0.3755, 0.9422], ["Ti", 0.3806, 0.1666, 0.9064], ["O", 0.3307, 0.3273, 0.8799], ["Ti", 0.58, 0.9669, 0.6925], ["O", 0.4826, 0.7127, 0.5239], ["O", 0.3632, 0.1259, 0.8415], ["O", 0.9127, 0.5404, 0.7947], ["Y", 0.2043, 0.2692, 0.642], ["O", 0.3029, 0.9877, 0.7608], ["O", 0.3995, 0.888, 0.9925], ["O", 0.8547, 0.8661, 0.8433], ["O", 0.863, 0.2038, 0.5702], ["O", 0.498, 0.5515, 0.8763], ["O", 0.4801, 0.4664, 0.5048], ["O", 0.8512, 0.9186, 0.5732], ["Ti", 0.2551, 0.4178, 0.9206], ["O", 0.727, 0.2948, 0.5039], ["Y", 0.7908, 0.4569, 0.7477], ["Y", 0.0182, 0.5673, 0.9209], ["O", 0.7855, 0.1492, 0.8809], ["Y", 0.3163, 0.6408, 0.842], ["O", 0.2449, 0.627, 0.5698], ["O", 0.7469, 0.9625, 0.9423], ["O", 0.0535, 0.869, 0.7593], ["O", 0.1034, 0.0937, 0.7962], ["O", 0.9955, 0.7819, 0.9541], ["Y", 0.5752, 0.6688, 0.6668], ["O", 0.6305, 0.9815, 0.8661], ["O", 0.27, 0.2777, 0.495], ["O", 0.6903, 0.7128, 0.8709], ["Ti", 0.4073, 0.8445, 0.5271], ["O", 0.2775, 0.8226, 0.4956], ["O", 0.5233, 0.7307, 0.7875], ["O", 0.0201, 0.7755, 0.5585], ["O", 0.2124, 0.5447, 0.894], ["O", 0.7485, 0.8137, 0.4963], ["O", 0.1037, 0.3375, 0.7976], ["O", 0.8183, 0.7831, 0.7596], ["O", 0.4535, 0.5779, 0.7163], ["Y", 0.4643, 0.493, 0.5704], ["Ti", 0.5116, 0.0835, 0.8363], ["Y", 0.0668, 0.5944, 0.5511], ["O", 0.6323, 0.1323, 0.9689], ["O", 0.889, 0.4274, 0.9585], ["Y", 0.8877, 0.947, 0.7313], ["O", 0.7297, 0.0435, 0.7077], ["O", 0.9213, 0.5889, 0.7121], ["O", 0.6269, 0.468, 0.7852], ["Y", 0.3499, 0.118, 0.7137], ["O", 0.515, 0.7694, 0.9424], ["O", 0.5319, 0.0896, 0.7324], ["O", 0.6789, 0.2322, 0.6422], ["Ti", 0.639, 0.5762, 0.8971], ["Y", 0.4815, 0.2073, 0.6125], ["O", 0.7952, 0.4039, 0.6786], ["Ti", 0.6444, 0.7234, 0.5415], ["O", 0.9964, 0.7097, 0.878], ["Y", 0.8596, 0.3233, 0.8934], ["Ti", 0.247, 0.9838, 0.6123], ["O", 0.5277, 0.0363, 0.6466]]}, "structure_after_r2scan": {"lattice_angstrom": [[11.592, 0.0, 0.0], [0.0, 11.592, 0.0], [0.0, 0.0, 32.302]], "sites_fractional": [["Ge", 0.0198, 0.0099, 0.4504], ["Ge", 0.2202, 0.2337, 0.4478], ["Ge", 0.0329, 0.5195, 0.4558], ["Ge", 0.2247, 0.746, 0.4534], ["Ge", 0.5234, 0.0092, 0.4477], ["Ge", 0.7078, 0.2336, 0.4542], ["Ge", 0.5301, 0.5195, 0.4572], ["Ge", 0.7268, 0.743, 0.4461], ["Ge", 0.1222, 0.3797, 0.4056], ["Sn", 0.3726, 0.1235, 0.405], ["Ge", 0.1243, 0.8761, 0.4045], ["Sn", 0.3768, 0.6268, 0.4113], ["Ge", 0.621, 0.3799, 0.4076], ["Sn", 0.8704, 0.1331, 0.4101], ["Ge", 0.6218, 0.8746, 0.4009], ["Sn", 0.8814, 0.6213, 0.4079], ["Ge", 1.0, 0.2562, 0.3599], ["Ge", 0.2464, 0.9939, 0.3581], ["Ge", 0.0027, 0.7542, 0.3591], ["Ge", 0.2512, 0.4978, 0.3605], ["Ge", 0.5028, 0.2573, 0.3596], ["Ge", 0.7508, 0.9992, 0.3594], ["Ge", 0.4978, 0.7509, 0.3585], ["Ge", 0.7476, 0.494, 0.3602], ["Ge", 0.125, 0.125, 0.3155], ["Ge", 0.375, 0.375, 0.3155], ["Ge", 0.125, 0.625, 0.3155], ["Ge", 0.375, 0.875, 0.3155], ["Ge", 0.625, 0.125, 0.3155], ["Ge", 0.875, 0.375, 0.3155], ["Ge", 0.625, 0.625, 0.3155], ["Ge", 0.875, 0.875, 0.3155], ["Ge", 0.0041, 0.9959, 0.2721], ["Ge", 0.2459, 0.2541, 0.2721], ["Ge", 0.0041, 0.4959, 0.2721], ["Ge", 0.2459, 0.7541, 0.2721], ["Ge", 0.5041, 0.9959, 0.2721], ["Ge", 0.7459, 0.2541, 0.2721], ["Ge", 0.5041, 0.4959, 0.2721], ["Ge", 0.7459, 0.7541, 0.2721], ["Ge", 0.125, 0.375, 0.2258], ["Sn", 0.375, 0.125, 0.2258], ["Ge", 0.125, 0.875, 0.2258], ["Sn", 0.375, 0.625, 0.2258], ["Ge", 0.625, 0.375, 0.2258], ["Sn", 0.875, 0.125, 0.2258], ["Ge", 0.625, 0.875, 0.2258], ["Sn", 0.875, 0.625, 0.2258], ["Ge", 0.0041, 0.2541, 0.1794], ["Ge", 0.2459, 0.9959, 0.1794], ["Ge", 0.0041, 0.7541, 0.1794], ["Ge", 0.2459, 0.4959, 0.1794], ["Ge", 0.5041, 0.2541, 0.1794], ["Ge", 0.7459, 0.9959, 0.1794], ["Ge", 0.5041, 0.7541, 0.1794], ["Ge", 0.7459, 0.4959, 0.1794], ["Ge", 0.125, 0.125, 0.1361], ["Ge", 0.375, 0.375, 0.1361], ["Ge", 0.125, 0.625, 0.1361], ["Ge", 0.375, 0.875, 0.1361], ["Ge", 0.625, 0.125, 0.1361], ["Ge", 0.875, 0.375, 0.1361], ["Ge", 0.625, 0.625, 0.1361], ["Ge", 0.875, 0.875, 0.1361], ["Ge", 0.9995, 0.9988, 0.0907], ["Ge", 0.2489, 0.25, 0.0906], ["Ge", 0.999, 0.4967, 0.0926], ["Ge", 0.2545, 0.7505, 0.0946], ["Ge", 0.5007, 0.998, 0.0924], ["Ge", 0.7481, 0.2487, 0.0896], ["Ge", 0.516, 0.4827, 0.091], ["Ge", 0.7457, 0.7578, 0.0924], ["Ge", 0.1269, 0.3825, 0.0477], ["Sn", 0.3731, 0.1172, 0.0409], ["Ge", 0.1328, 0.8727, 0.0514], ["Sn", 0.3983, 0.6316, 0.0494], ["Ge", 0.6495, 0.3824, 0.039], ["Sn", 0.8977, 0.1465, 0.0382], ["Ge", 0.6378, 0.8913, 0.0472], ["Sn", 0.8704, 0.6268, 0.0448], ["Ge", 0.0046, 0.3145, 0.9857], ["Ge", 0.223, 0.9929, 0.9992], ["Ge", 0.0369, 0.7342, 0.0059], ["Ge", 0.2406, 0.5251, 0.0103], ["Ge", 0.5295, 0.2296, 0.9981], ["Ge", 0.7399, 0.0243, 0.9961], ["Ge", 0.5056, 0.783, 0.0044], ["Ge", 0.7789, 0.5262, 0.9796], ["O", 0.1814, 0.4478, 0.6644], ["Ti", 0.8259, 0.7053, 0.7049], ["Ti", 0.182, 0.9123, 0.7903], ["O", 0.1077, 0.0877, 0.9818], ["Ti", 0.8854, 0.8416, 0.5312], ["Y", 0.8429, 0.7951, 0.9089], ["Ti", 0.5284, 0.5817, 0.7683], ["O", 0.1053, 0.0273, 0.5888], ["O", 0.6891, 0.6238, 0.7226], ["O", 0.3291, 0.1068, 0.5833], ["O", 0.1437, 0.8235, 0.8359], ["O", 0.5526, 0.1815, 0.8865], ["Y", 0.9861, 0.8864, 0.6209], ["O", 0.2483, 0.0625, 0.6592], ["O", 0.764, 0.6497, 0.6455], ["O", 0.0007, 0.4768, 0.5056], ["Ti", 0.6847, 0.3978, 0.6381], ["Ti", 0.8048, 0.5914, 0.5955], ["Y", 0.5456, 0.3913, 0.8392], ["O", 0.136, 0.5845, 0.8151], ["O", 0.9509, 0.211, 0.9479], ["Y", 0.1917, 0.2011, 0.843], ["Ti", 0.6744, 0.1279, 0.7594], ["Y", 0.3737, 0.4684, 0.6699], ["O", 0.8136, 0.6863, 0.5477], ["O", 0.2221, 0.1372, 0.9085], ["Ti", 0.2869, 0.7332, 0.6085], ["Ti", 0.6684, 0.0748, 0.9085], ["Ti", 0.0373, 0.4671, 0.8171], ["Y", 0.8387, 0.2106, 0.6858], ["O", 0.1945, 0.2309, 0.7194], ["O", 0.8308, 0.6163, 0.9365], ["O", 0.3228, 0.7818, 0.8943], ["O", 0.5289, 0.9524, 0.8006], ["O", 0.6205, 0.1132, 0.4673], ["O", 0.5876, 0.3527, 0.5798], ["Ti", 0.9827, 0.1702, 0.6047], ["O", 0.7127, 0.4268, 0.8754], ["O", 0.5871, 0.8422, 0.5568], ["O", 0.7847, 0.4331, 0.5939], ["O", 0.997, 0.2754, 0.6483], ["O", 0.1287, 0.614, 0.985], ["Ti", 0.0617, 0.252, 0.7461], ["Y", 0.1316, 0.8293, 0.9029], ["O", 0.2339, 0.9196, 0.9501], ["O", 0.1214, 0.6441, 0.4747], ["O", 0.3502, 0.864, 0.5816], ["O", 0.6275, 0.1347, 0.5681], ["O", 0.3959, 0.6536, 0.6369], ["Y", 0.9941, 0.4692, 0.6647], ["O", 0.6291, 0.606, 0.575], ["O", 0.9649, 0.577, 0.6057], ["O", 0.639, 0.6321, 0.4734], ["Y", 0.9243, 0.0464, 0.8415], ["Y", 0.6611, 0.9668, 0.5971], ["Ti", 0.4327, 0.8621, 0.7673], ["O", 0.0175, 0.1944, 0.8722], ["O", 0.1256, 0.1134, 0.4712], ["O", 0.5818, 0.1947, 0.8052], ["O", 0.9712, 0.3637, 0.7267], ["O", 0.559, 0.4868, 0.6494], ["O", 0.6443, 0.5144, 0.9549], ["O", 0.7776, 0.0304, 0.7895], ["O", 0.1116, 0.2514, 0.5816], ["Y", 0.6915, 0.8374, 0.8161], ["Ti", 0.392, 0.8685, 0.9351], ["Ti", 0.0688, 0.1122, 0.9261], ["O", 0.0116, 0.981, 0.9021], ["Y", 0.9853, 0.7288, 0.8103], ["O", 0.9628, 0.9377, 0.4936], ["O", 0.3232, 0.4609, 0.97], ["O", 0.4317, 0.2432, 0.9546], ["O", 0.4712, 0.9428, 0.4931], ["Ti", 0.7121, 0.263, 0.559], ["O", 0.4209, 0.52, 0.8048], ["O", 0.3585, 0.377, 0.6043], ["O", 0.493, 0.8539, 0.713], ["O", 0.9079, 0.8289, 0.6803], ["O", 0.4368, 0.0141, 0.919], ["O", 0.7446, 0.2584, 0.7454], ["O", 0.9666, 0.13, 0.736], ["Y", 0.2005, 0.1568, 0.5371], ["O", 0.3173, 0.7804, 0.7916], ["O", 0.9885, 0.4414, 0.8704], ["O", 0.9252, 0.0613, 0.6425], ["O", 0.1789, 0.8337, 0.6313], ["O", 0.3892, 0.2697, 0.6732], ["O", 0.6558, 0.8592, 0.6559], ["O", 0.1133, 0.3741, 0.9445], ["Ti", 0.3891, 0.166, 0.9085], ["O", 0.3302, 0.322, 0.8818], ["Ti", 0.5897, 0.972, 0.6893], ["O", 0.4695, 0.6884, 0.5237], ["O", 0.3712, 0.1179, 0.8436], ["O", 0.9133, 0.5372, 0.7957], ["Y", 0.2083, 0.2761, 0.6414], ["O", 0.3122, 0.9762, 0.7587], ["O", 0.3884, 0.881, 0.9967], ["O", 0.8687, 0.8647, 0.8434], ["O", 0.8582, 0.2066, 0.5757], ["O", 0.5164, 0.5431, 0.8798], ["O", 0.4903, 0.4541, 0.5024], ["O", 0.8372, 0.9222, 0.5753], ["Ti", 0.2568, 0.4163, 0.922], ["O", 0.7322, 0.2903, 0.5041], ["Y", 0.7931, 0.4613, 0.7461], ["Y", 0.0207, 0.56, 0.9237], ["O", 0.7889, 0.1425, 0.8834], ["Y", 0.3108, 0.6437, 0.8415], ["O", 0.2406, 0.6283, 0.5726], ["O", 0.7533, 0.9606, 0.9448], ["O", 0.0589, 0.8631, 0.7619], ["O", 0.1178, 0.0507, 0.8111], ["O", 0.0022, 0.7803, 0.9556], ["Y", 0.5721, 0.6792, 0.6704], ["O", 0.6339, 0.9759, 0.868], ["O", 0.2682, 0.2813, 0.4956], ["O", 0.7048, 0.7065, 0.8718], ["Ti", 0.4132, 0.8325, 0.5273], ["O", 0.2745, 0.8143, 0.4989], ["O", 0.5454, 0.732, 0.7869], ["O", 0.0131, 0.7874, 0.5577], ["O", 0.214, 0.5466, 0.8971], ["O", 0.748, 0.8176, 0.4936], ["O", 0.0963, 0.3196, 0.7993], ["O", 0.8234, 0.7873, 0.7592], ["O", 0.4564, 0.5786, 0.7187], ["Y", 0.464, 0.4974, 0.5663], ["Ti", 0.5201, 0.0815, 0.8367], ["Y", 0.0663, 0.6075, 0.5485], ["O", 0.6361, 0.1299, 0.972], ["O", 0.8946, 0.4188, 0.9626], ["Y", 0.8999, 0.9503, 0.733], ["O", 0.7362, 0.0414, 0.708], ["O", 0.9255, 0.5946, 0.7119], ["O", 0.6331, 0.4672, 0.7851], ["Y", 0.3504, 0.1201, 0.7127], ["O", 0.5239, 0.7766, 0.9495], ["O", 0.5345, 0.0888, 0.7306], ["O", 0.6725, 0.2443, 0.6448], ["Ti", 0.6582, 0.5656, 0.8983], ["Y", 0.4836, 0.2173, 0.6129], ["O", 0.7985, 0.4078, 0.6784], ["Ti", 0.6396, 0.7093, 0.5334], ["O", 0.9956, 0.7008, 0.8803], ["Y", 0.8705, 0.3137, 0.8962], ["Ti", 0.2473, 0.9887, 0.6115], ["O", 0.5241, 0.042, 0.6453]]}, "definitions": "The barrier for holes is the channel's valence edge less the insulator's, and that for electrons is the insulator's conduction edge less the channel's. By our own rule, the glass's valence edge passes over one filled level for every 20 anions, which in oxides usually puts it 0.2 to 0.7 eV under the highest, and with nitrogen can put it further. Its conduction edge passes over up to as many empty levels that are spread over fewer than ten atoms.", "notes_on_the_results": {"caveats": ["The channel has next to no gap in this calculation, and any that the real one has would lower the barrier for electrons."]}, "run_times": ["r²SCAN and HSE06 on the channel's crystal in our DFT code (8 atoms): 55 s on 16 vCPUs (Intel Xeon).", "melt, quench and vibrations of the glass with PET-MAD, 6 runs (99 atoms): 2,020 to 2,360 s each on 4 vCPUs (AMD EPYC).", "r²SCAN relaxation of the glass in our DFT code, 6 runs (99 atoms): 101 to 805 s each on 16 vCPUs (AMD EPYC, Intel Xeon).", "levels of the glass in our DFT code, once with HSE06 and twice with dielectric-dependent PBE0, 6 runs (99 atoms): 215 to 1,195 s each on 16 vCPUs (AMD EPYC, Intel Xeon).", "melt and quench of the insulator on the channel with PET-MAD, 10 runs (236 atoms): 1,114 to 2,217 s each on 16 vCPUs (AMD EPYC).", "r²SCAN relaxation of the stack in our DFT code, 10 runs (236 atoms): 266 to 1,112 s each on 16 vCPUs (AMD EPYC, Intel Xeon)."]}